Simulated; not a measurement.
{"formula": "Ba3FeS5", "space_group": "Pnma", "property": "band gap", "method": {"name": "HSE06, without phonons or spin–orbit coupling", "program": "dft", "known_error": "In our tests HSE06 and r²SCAN disagreed on which magnets are half-metals, as on Co₂MnSi and Co₂FeSi, and we have no test of one spin's gap against measurement."}, "notes": ["HSE06 exaggerates a metal's splitting of the spins, and can make a half-metal of one that really has no such gap, or no moments.", "The calculation keeps the crystal's symmetry, so it could miss a gap that needs orbitals or charges to order, or atoms to pair.", "The remaining notes are on the crystal's structure and ground state.", "Without a U, r²SCAN+rVV10 can turn an insulating sulfide or selenide with moments into a metal, as r²SCAN did GaV₄S₈ in our tests, though most such metals had no gap in HSE06 either.", "r²SCAN+rVV10 can give a metal moments that are too large, or that the real one lacks, and can choose the wrong order."], "caution": "The crystal's structure or ground state is in some doubt; see the notes after the results.", "structure": {"cell": {"a": 11.798, "b": 9.639, "c": 8.462}, "sites": [["Ba", "4c", 0.0205, 0.25, 0.0981], ["Ba", "8d", 0.1797, 0.0177, 0.5838], ["Fe", "4c", 0.4056, 0.25, 0.8082], ["S", "4c", 0.2229, 0.25, 0.8599], ["S", "4c", 0.2597, 0.25, 0.3216], ["S", "4c", 0.5019, 0.25, 0.0272], ["S", "8d", 0.0538, 0.5543, 0.1907]], "relaxed_in": "r²SCAN+rVV10", "starting_structure": "a calculated one from the Materials Project"}, "values": {"band_gap_eV": 0.0, "gap_of_one_spin_eV": 2.61}, "ground_state": {"method": "r²SCAN+rVV10", "program": "dft", "energy_above_hull_meV_per_atom": 16, "band_gap_eV": 0.0, "magnetic_order": "ferromagnetic"}, "notes_on_the_results": {"notes": ["The bands touch, cross or nearly do, so any gap is under 0.05 eV.", "The band edges aren't followed once the gap has closed, so how far the bands overlap or have crossed is unknown.", "It is a half-metal in HSE06: the minority spin has a gap of 2.61 eV, with the Fermi level about 0.6 eV above the gap's lower edge.", "In r²SCAN+rVV10 it is a half-metal too.", "The remaining notes are on the crystal's structure and ground state.", "Learned potentials relaxed some other structures of this formula and put them higher, and DFT didn't calculate them, so one may still be lower.", "The ground state's Fermi level lies about 0.5 eV below a gap of about 0.6 eV, with 4 holes between them for every 36 atoms."]}, "run_times": {"this_property": ["HSE06 single point with band energies, 3 runs (36 atoms, 8 k-points, spin-polarised): from 1.9 min (bands at 4 k-points) to 2.3 min (bands at 10 k-points) on 32 vCPUs (AMD EPYC), summing to 6.1 min.", "PBEsol+U single point, 4 runs (36 atoms, 4 k-points, spin-polarised): 22 to 35 s each on 4 vCPUs (AMD EPYC), summing to 1.9 min.", "PBEsol+U search for the lowest filling of the orbitals (36 atoms, 4 k-points, spin-polarised, light settings): 32 s on 4 vCPUs (AMD EPYC).", "HSE06 single point with band energies (36 atoms, 8 k-points, bands at 10 k-points, spin-polarised): 17 min on 32 vCPUs (AMD EPYC).", "Together these used 12 vCPU-hours."]}}